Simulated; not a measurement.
{"formula": "Rb2Cd(SeO3)2", "space_group": "R-3m", "property": "point defect", "of": {"defect": "Cl on O's site"}, "method": {"name": "HSE06 supercell at one k-point, with the atoms held where r²SCAN left them after a search in PBEsol, and corrected for its size", "program": "VASP 6.6.1, with our DFT code for the band gap and the permittivities, and pydefect 0.10.1 for the correction"}, "notes": ["Charges from +1 to −1 were calculated, in a supercell of 66 atoms whose images lie 11.0 Å apart. There, at one mean-value k-point, away from Γ, VASP relaxed eight defect structures with PBEsol, and then, with r²SCAN, the best at each charge that the defect held. A relaxation stops, often at its first step in the second functional, once it is predicted to gain under 4 meV more in the first or 8 meV in the second, and that gain is counted. One that runs out of steps may have up to 50 meV left. The size correction (after Kumagai and Oba) uses a static permittivity of 5.0 to 9.0 by axis.", "Only the nearest neighbours are listed, so longer bonds may be left out.", "The remaining notes are on the crystal's structure and ground state.", "The gap in r²SCAN is typically 20 to 30% too narrow, by our tests."], "caution": "Some of these results are doubtful; see the notes after them.", "structure": {"cell": {"a": 5.756, "c": 19.718}, "sites": [["Rb", "6c", 0, 0, 0.1968], ["Cd", "3a", 0, 0, 0], ["Se", "6c", 0, 0, 0.3732], ["O", "18h", 0.1546, 0.8454, 0.5903]], "relaxed_in": "r²SCAN", "starting_structure": "a measured one from the Crystallography Open Database"}, "values": {"host_band_gap_eV": 5.45, "stable_charges": [1, 0, -1], "transition_levels": [{"charges": "+1/0", "above_valence_band_eV": 2.51, "below_conduction_band_eV": 2.93}, {"charges": "0/-1", "above_valence_band_eV": 3.64, "below_conduction_band_eV": 1.8}]}, "ground_state": {"method": "r²SCAN", "program": "our DFT code", "energy_above_hull_meV_per_atom": 0, "magnetic_order": "none"}, "notes_on_the_results": {"notes": ["VASP then ran HSE06 on three of the defect's structures and on the perfect cell, with the atoms held. Those are the states that were stable in r²SCAN or might become so, and the hybrid hasn't tested any other charge. The valence-band top is the perfect cell's highest level, moved by r²SCAN's step from its k-point to the true top, and the gap of 5.4 eV is HSE06's by our DFT code.", "As the Fermi level rises through the gap, the defect's charge goes from +1 to 0, then −1. (+1/0) lies 2.51 eV above the valence-band top and 2.93 eV below the conduction-band bottom. (0/−1) lies 3.64 eV above the valence-band top and 1.80 eV below the conduction-band bottom.", "Counting from the valence-band top, the study from r²SCAN's energies, in the same gap, has (+1/0) at 2.47 eV; (0/−1) at 3.64 eV.", "At a charge of +1, it has 1 Se at 2.28 Å, 1 Cd at 2.67 Å and 3 Rb at 3.07 to 3.25 Å, where O had 1 Se at 1.70 Å, 1 Cd at 2.33 Å and 3 Rb at 2.97 to 3.12 Å. At a charge of 0, with one unpaired electron and 50% of the atoms' spin on one Se, it has 1 Cd at 2.52 Å, 1 Se at 2.65 Å, 3 Rb at 2.98 to 3.16 Å and 3 O at 2.99 to 3.03 Å, where O had 1 Se at 1.70 Å, 1 Cd at 2.33 Å, 3 O at 2.67 to 3.09 Å and 3 Rb at 2.97 to 3.12 Å, and one Se atom has moved 0.7 Å away from the defect's site. At a charge of −1, it has 1 Cd at 2.47 Å, 1 Se at 2.91 Å, 3 Rb at 2.92 to 3.09 Å and 2 O at 2.98 Å, where O had 1 Se at 1.70 Å, 1 Cd at 2.33 Å, 2 O at 2.67 to 3.09 Å and 3 Rb at 2.97 to 3.12 Å, and lies 0.3 Å off the site, and one Se atom has moved 0.9 Å away from the defect's site.", "HSE06 often makes so wide a gap too narrow, by a few tenths of an eV or, in the widest, by over 2 eV, so levels may lie further from one edge or both than is given, and one just inside the true gap may be missed."], "on_the_method": {"known_error": "Twenty donors' levels were 0.13 eV from measured ones on average, but the eight deeper than 0.1 eV were 0.3 off and the worst 1.2."}}, "run_times": {"this_property": ["Our DFT code, r²SCAN single point (11 atoms, 4×4×4 k-mesh): 9 s on 4 vCPUs (Intel Xeon).", "Our DFT code, HSE06 single point with band energies (11 atoms, 36 k-points, bands at 3 k-points): 24 s on 16 vCPUs (Intel Xeon).", "Our DFT code, r²SCAN single point with band energies (11 atoms, 108 k-points, bands at 4 k-points): 11 s on 4 vCPUs (Intel Xeon).", "Our DFT code, r²SCAN DFPT Γ-point phonons, permittivity and Born charges with their ground state (11 atoms, 4×4×4 k-mesh, further k-points of its own for the field's response): 36 s on 16 vCPUs (Intel Xeon).", "pydefect, finite-size charge corrections, 9 runs: 2 to 3 s each on 4 vCPUs (AMD EPYC), summing to 25 s.", "Its runs, timed or not, include those on the perfect crystal, and the semilocal search for the defect's structures."]}}